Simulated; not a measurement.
{"formula": "Cs2CeY2S6", "space_group": "C2/m", "property": "electric field gradients and quadrupole couplings", "method": {"name": "r²SCAN+rVV10", "program": "dft", "known_error": "In our tests on 74 crystals, 83 quadrupole couplings of various elements lay typically 10% from the measured ones, and within 25% four times in five, though small ones can be far off."}, "notes": ["The gradients are for atoms at rest. Vzz is the tensor's principal value of largest size. A coupling is the size of eQVzz/h, for the isotope's tabulated quadrupole moment Q (Stone, IAEA, INDC(NDS)-0833, 2021). A site's number counts its element's sites in the structure's order.", "Spin–orbit coupling is left out, which can move the gradients at and beside Ce. In our tests it moved some heavy elements' by next to nothing, and Bi's in Bi₂Se₃ by over half.", "The remaining notes are on the crystal's structure and ground state.", "r²SCAN leaves the 4f electron of trivalent Ce at the Fermi level, which can make an insulator a metal. A partly filled 4f shell has several states in r²SCAN, and a calculation can end in one that is up to 0.1 eV per atom above the lowest.", "The gap in r²SCAN+rVV10 is typically 20 to 30% too narrow, by our tests."], "caution": "The crystal's structure or ground state is in some doubt; see the notes after the results.", "values": {"sites": {"Cs": {"Vzz_1e21_V_per_m2": -13.2, "asymmetry": 0.03, "isotope": "133Cs", "quadrupole_coupling_size_MHz": 1.09, "highest_NQR_line_MHz": 0.234}, "Ce": {"Vzz_1e21_V_per_m2": 7.4, "asymmetry": 0.03}, "Y": {"Vzz_1e21_V_per_m2": 2.64, "asymmetry": 0.09}, "S1": {"Vzz_1e21_V_per_m2": -0.42, "asymmetry": 0.03, "Vzz_axis": "at 44° to its shortest bond (to Ce)", "isotope": "33S", "quadrupole_coupling_size_MHz": 0.699, "highest_NQR_line_MHz": 0.35}, "S2": {"Vzz_1e21_V_per_m2": -0.38, "asymmetry": 0.26, "Vzz_axis": "at 58° to its shortest bond (to Ce)", "isotope": "33S", "quadrupole_coupling_size_MHz": 0.632, "highest_NQR_line_MHz": 0.319}}}, "structure": {"cell": {"a": 6.973, "b": 12.089, "c": 8.49, "beta": 106.09}, "sites": [["Cs", "4g", 0, 0.1679, 0], ["Ce", "2c", 0, 0, 0.5], ["Y", "4h", 0, 0.3336, 0.5], ["S", "4i", 0.2704, 0, 0.3211], ["S", "8j", 0.2254, 0.1661, 0.6788]], "relaxed_in": "r²SCAN+rVV10", "starting_structure": "a calculated one from the Alexandria database"}, "ground_state": {"method": "r²SCAN+rVV10", "program": "dft", "energy_above_hull_meV_per_atom": 17, "magnetic_order": "none"}, "notes_on_the_results": {"notes": ["By Löwdin's projections, S1's p orbital along the axis of Vzz holds 1.57 electrons, and the two across it 1.58 each on average; S2's p orbital along the axis of Vzz holds 1.59 electrons, and the two across it 1.57 each on average. These counts move charge from anions to cations, so they compare only between sites with like neighbours, and to about 0.03 electron. In our tests an imbalance of under 0.2 electron followed the gradient poorly.", "The remaining notes are on the crystal's structure and ground state.", "Its Ce comes out tetravalent, with no moment, which is doubtful in a compound without N, O, F or Cl: in our tests Ce was trivalent in all 30 such compounds that had a gap and a measured structure, though most of their formulas ask for that. So the real crystal, if it exists, may have moments on Ce, and then a narrower gap or none, whatever the method's usual error."]}, "run_times": {"this_property": ["r²SCAN+rVV10 single point with electric field gradients (11 atoms, 108 k-points): 18 s on 16 vCPUs (Intel Xeon).", "r²SCAN+rVV10 single point (11 atoms, 108 k-points): 21 s on 16 vCPUs (Intel Xeon).", "Together these used 10 vCPU-minutes."]}}